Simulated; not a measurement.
{"formula": "Fe2As3P", "space_group": "Pm", "property": "effective masses", "method": {"name": "r²SCAN without spin–orbit coupling or phonons, as the bare bands' conductivity masses, averaged over each edge's carriers at 300 K", "program": "The DFT code and BoltzTraP2 26.3.1", "known_error": "We have no test on the edges of a gap that may lie between d levels, whose masses depend strongly on the functional."}, "notes": ["A carrier's mass is the harmonic mean over directions.", "The distance to the next band is the least at one k-point, among the states within 0.1 eV of the edge.", "Coordinates of k are in the reciprocal axes of the conventional cell.", "The remaining notes are on the crystal's structure and ground state.", "r²SCAN puts the magnetic metals Cr, Fe and Co too low in energy beside many of their compounds, so one that has been made can seem unstable, most of all where that element is among its competing phases."], "caution": "Some of these results are doubtful; see the notes after them.", "values": {"electron_mass_mₑ": 1.3, "electron_masses_by_direction_mₑ": {"at 3° from the normal to the bc plane": 1.0, "along b": 1.1, "at 3° from c": 2.9}, "electron_density_of_states_mass_mₑ": 2.4, "effective_density_of_conduction_states_at_300_K_per_cm3": 9.1e+19, "conduction_bottom_at": "near k = (0, 0.28, 0)", "distance_to_the_next_conduction_band_eV": 0.33, "hole_mass_mₑ": 1.7, "hole_masses_by_direction_mₑ": {"at 22° from [10−1]": 1.1, "along b": 2.2, "at 15° from [101]": 2.5}, "hole_density_of_states_mass_mₑ": 3.0, "effective_density_of_valence_states_at_300_K_per_cm3": 1.3e+20, "valence_top_at": "near k = (0.01, 0.21, −0.48)", "distance_to_the_next_valence_band_eV": 0.06}, "structure": {"cell": {"a": 5.172, "b": 2.836, "c": 5.887, "beta": 90.7}, "sites": [["Fe", "1a", 0, 0, 0], ["Fe", "1b", 0.4813, 0.5, 0.4846], ["As", "1a", 0.165, 0, 0.6317], ["As", "1a", 0.808, 0, 0.3565], ["As", "1b", 0.6578, 0.5, 0.8638], ["P", "1b", 0.3063, 0.5, 0.1313]], "relaxed_in": "r²SCAN", "starting_structure": "a calculated one from the Open Quantum Materials Database"}, "ground_state": {"method": "r²SCAN", "program": "dft", "energy_above_hull_meV_per_atom": 26, "magnetic_order": "none"}, "notes_on_the_results": {"notes": ["HSE06 puts the valence top at zone-boundary point k = (0.5, 0.5, −0.5), so the holes' masses may differ from these.", "The gap of these bands, 0.46 eV, is well under HSE06's with spin–orbit coupling, 1.23, but HSE06 can overstate the gaps of such compounds, so either may be the nearer.", "The remaining notes are on the crystal's structure and ground state.", "In r²SCAN, a gap as narrow as this crystal's is often half the real one, or less."]}, "run_times": {"this_property": ["r²SCAN single point with band energies, 6 runs (6 atoms, 252 k-points): from 11 s (bands at 2 k-points) to 26 s (bands at 320 k-points) on 4 vCPUs (AMD EPYC), summing to 2.0 min.", "BoltzTraP2, band interpolation and Boltzmann transport (6 atoms, 6 bands, 679 irreducible k-points): 18 s on 4 vCPUs (AMD EPYC).", "Together these used 9.1 vCPU-minutes."]}}